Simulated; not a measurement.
{"film": "amorphous In–Ga–Zn oxide (In:Ga:Zn = 3:1:1)", "defect": "an oxygen vacancy", "method": "Plane-wave PAW DFT in VASP 6.6.1, with the potentials In_d, Ga_d_GW, Zn, O and H, at 450 eV, in a periodic amorphous cell of about 72 metal atoms, made self-consistent at the one k-point (¼, ¼, ¼). Each run begins with a rough one in PBEsol, which in a charged cell gives a BRMIX warning, as it starts from neutral atoms. Every run is a single point at a structure that r²SCAN relaxed in our DFT code, in a cell that a learned potential had quenched. A defect's structure is a minimum from a search about one site. It needn't be the lowest there, nor its charge the stable one. The cell has one defect for about 100 O, and a uniform background cancels any charge. Its O are matched to the perfect film's by the least movement, which also names any vacant site, and a distance from the defect is from the nearest of that site and its H. r²SCAN and LAK are meta-GGAs, and HSE06 is a screened hybrid. A quadrupole coupling, as NMR sees it, is C_Q = eQV_zz/h, where V_zz is the largest principal value in size of the electric field gradient at the nucleus, with the atoms at rest and no spin. η is that tensor's asymmetry, from 0 to 1, and near 1 the sign of C_Q means little. Q is 2.85783 for ²H, −25.58 for ¹⁷O, 772 for ¹¹⁵In, 107 for ⁷¹Ga and 122 for ⁶⁷Zn, in mb (Pyykkö, Mol. Phys. 116, 1328, 2018), the last good to 8%. The cores are frozen, so their polarisation is left out. The atoms described are any H, any hydroxyl's O, the nearest metal to any H on metal and, where electrons are trapped, the nearby metal or pair of metals whose spheres gain most s electrons in r²SCAN. Beside an H, those must also match the metals that hold the electrons in our DFT code. If that leaves no O or no metal, the most changed one is added, which is that within 4 Å whose 1s level the defect moves most, up or down. In, Ga and Zn count as bonded to O within 2.65, 2.35 and 2.5 Å, and to H within 2.45, 2.2 and 2.25, and H to O within 1.3.", "film's_making": "The film is modelled by 8 cubic, periodic and stoichiometric cells of 168 atoms, with no surface and no hydrogen of their own. A learned potential cooled each from a melt, at 10 K/ps from 1,900 to 700 K, at no pressure. r²SCAN relaxed the cells to zero pressure, though a cube keeps a shear stress of about 1 GPa, and aged them: it put a vacancy (neutral, and +2) or a proton at each O, or a hydride beside each metal atom, relaxed, undid that and relaxed again, and kept any form that was over 0.04 eV lower with no O–O or metal–metal bond. A wider search can still find lower ones. A sputtered or ALD film isn't made so, and its structure may differ.", "known_errors": "Against PySCF's r²SCAN with all electrons in 11 small molecules, the gradients at In, Ga and Zn were on average 10 to 12% too small with the usual potentials, and 2 to 4% with semicore ones, which free the next s and p shells. With either they were about 4% too small at O, and 3% too large at H. In four cells of amorphous InGaZnO₄, semicore potentials raised In's by 10%, Ga's by 9% and Zn's by 4%. No value here is corrected for that. In five defects' cells with the usual potentials, a cutoff of 600 eV or four k-points moved an element's in r²SCAN by under 1% on average. No larger cell was tried, and no second code has repeated a film.", "lab_check": "Against seven measured couplings of Zn, Ga and O in crystalline oxides and hydroxides, r²SCAN's median miss was 20%, which misses our bar of 15%, LAK's 20% and HSE06's 18%. r²SCAN's were 20 to 26% too small at three Ga, 43% at the one Zn, and up to 17% too large at three O. With semicore potentials, which we tried afterwards, its median miss was 18%. We found none at In or H, or in a film.", "series": "Quadrupole couplings: oxygen vacancies in amorphous In–Ga–Zn oxide (In:Ga:Zn = 3:1:1)", "cell": {"name": "cell 6, site 71", "atoms_with_no_defect": "In42 Ga14 Zn14 O98", "side_Å": 13.04, "film's_density_g/cm³": 6.27}, "charge": "+2", "metals_about_the_vacant_site_in_the_perfect_film": "In2GaZn", "atoms_within_4_Å_of_the_defect_or_described_below,_by_their_numbers_in_this_cell,_xyz_in_Å": "the vacant site: 0.00 0.00 0.00; O 140: 0.66 0.77 1.39; Zn 63: 0.61 -1.88 -1.11; O 72: -1.03 -0.32 -2.22; In 27: -1.49 -1.15 1.65; O 120: -0.94 -2.40 0.04; In 0: 2.11 1.72 0.33; O 112: -2.83 -0.01 0.42; Ga 42: -2.50 0.29 -1.36; O 94: 1.73 -0.59 -2.21; O 110: 0.93 2.50 -1.25; In 21: 0.49 1.08 -2.86; O 139: 0.39 -2.03 2.35; Zn 69: -0.63 1.79 2.52; In 23: 1.85 -0.50 2.61; O 100: -2.14 2.11 -1.69; O 133: -1.39 0.23 3.20; O 144: 1.91 -3.07 -0.10; O 146: 3.39 -0.52 1.24; In 24: -1.05 3.54 -0.61; O 74: -1.52 3.12 1.43", "nuclei": [{"nucleus": "¹⁷O of atom 72", "is": "the most changed O within 4 Å", "neighbours_(and_how_many_O_each_metal_has)": "Ga at 1.81 Å (4 O), Zn at 1.99 Å (4 O), In at 2.17 Å (5 O)", "from_the_defect_Å": 2.47, "in_the_perfect_film": "Ga at 1.83 Å (4 O), Zn at 1.93 Å (4 O), In at 2.16 Å (5 O)", "moved_from_there_Å": 0.56, "in_the_perfect_film_in_r²SCAN": {"C_Q_MHz": 2.95, "η": 0.24}, "C_Q_MHz": {"r²SCAN": -4.02, "LAK": -3.87, "HSE06": -4.19}, "η": {"r²SCAN": 0.73, "LAK": 0.69, "HSE06": 0.75}}, {"nucleus": "⁷¹Ga of atom 42", "is": "the most changed metal within 4 Å", "neighbours": "O at 1.81, 1.83, 1.89 and 1.91 Å; nearest metal Ga at 2.63 Å", "from_the_defect_Å": 2.86, "in_the_perfect_film": "O at 1.82, 1.83, 1.85 and 1.86 Å; nearest metal In at 2.86 Å", "moved_from_there_Å": 1.03, "in_the_perfect_film_in_r²SCAN": {"C_Q_MHz": 18.3, "η": 0.67}, "C_Q_MHz": {"r²SCAN": -24.8, "LAK": -25.0, "HSE06": -26.0}, "η": {"r²SCAN": 0.95, "LAK": 0.94, "HSE06": 0.93}}], "other_atoms_within_4_Å": {"columns": "the atom (and its neighbours), its distance from the defect in Å, C_Q in MHz in the perfect film in r²SCAN, the same here in r²SCAN, LAK and HSE06, and η here in r²SCAN", "rows": ["O 140 (In2Zn, was In3Zn) 1.72 3.90 2.79 2.48 3.02 0.95", "Zn 63 (4 O, was 5 O) 2.27 16.2 18.6 19.1 18.9 0.73", "In 27 (5 O, was 6 O) 2.50 -233 267 263 281 0.88", "O 120 (In3Zn) 2.58 2.20 3.54 3.36 3.64 0.19", "In 0 (4 O, was 5 O) 2.74 -353 -319 -317 -340 0.40", "O 112 (InGa2) 2.86 5.22 5.24 4.81 5.51 0.27", "O 94 (In3Zn) 2.87 -1.81 1.50 1.34 1.62 0.66", "O 110 (In4) 2.95 2.27 1.82 1.82 1.86 0.56", "In 21 (5 O) 3.10 326 240 236 256 0.22", "O 139 (In4) 3.13 2.66 2.04 1.84 2.20 0.45", "Zn 69 (4 O) 3.15 -26.2 16.3 16.7 16.8 0.78", "In 23 (5 O) 3.23 110 143 140 150 0.27", "O 100 (InGa2) 3.45 5.00 5.54 5.18 5.73 0.78", "O 133 (In2Zn) 3.50 4.17 3.52 -3.14 3.79 0.95", "O 144 (In3Zn) 3.61 2.53 2.21 2.09 2.29 0.81", "O 146 (In3) 3.65 4.10 4.61 4.25 4.90 0.69", "In 24 (6 O) 3.74 278 242 240 255 0.16", "O 74 (In2Zn2) 3.75 3.17 2.93 2.74 3.07 0.21"]}, "run_times": ["r²SCAN ground state, with core levels and field gradients, in VASP, 2 runs (167 to 168 atoms): 640 to 889 s each on 16 vCPUs (AMD EPYC, Intel Xeon).", "LAK ground state, with core levels and field gradients, in VASP (167 atoms): 1,160 s on 16 vCPUs (AMD EPYC).", "HSE06 ground state, with core levels and field gradients, in VASP (167 atoms): 3,746 s on 16 vCPUs (Intel Xeon)."]}